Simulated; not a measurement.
{"formula": "MnInBr3", "space_group": "Pnma", "property": "infrared spectrum", "method": {"name": "r²SCAN+U+rVV10 (U = 1.7 eV on Mn), from the harmonic vibrations at Γ and the Born charges, with those charges from Berry phases, and with the electronic permittivity in PBEsol+U (U = 3.9 eV on Mn)", "program": "dft", "known_error": "In our tests of r²SCAN on 200 measured infrared and Raman lines of 41 crystals, half of the frequencies were within 1.6% and nine in ten within 7%, soft ones worst, but no intensity was compared with a measurement; none of those tests was on a magnet."}, "notes": ["By symmetry, the optical modes are 10Ag + 5B1g + 10B2g + 5B3g, seen in Raman spectra alone; 9B1u + 4B2u + 9B3u, seen in infrared spectra alone; and 5Au, seen in neither.", "Only a few kinds of bond are examined in naming a mode's motion, so it may also stretch others.", "The lines are at their harmonic, transverse frequencies. Stability away from Γ wasn't calculated. Intensities are areas, averaged over directions and for a mole of the formula as it's written. A relative one has the largest as 100, and is null where symmetry forbids the line. Brackets give the direction of the field that is absorbed. Only the main shares of the kinetic energy are given.", "The remaining notes are on the crystal's structure and ground state.", "In our tests on five chlorides and bromides, the gap in r²SCAN with a U was up to 1.5 eV too narrow.", "r²SCAN+U+rVV10 can choose the wrong magnetic order, or give one to a crystal that really has none."], "caution": "Some of these results are doubtful; see the notes after them.", "values": {"infrared_active_lines": 22, "strongest_line_cm-1": 138, "its_intensity_km_per_mol": 175, "total_intensity_km_per_mol": 744, "highest_polar_longitudinal_frequency_cm-1": 213, "lines": [{"frequency_cm-1": 26, "symmetry": "Ag", "relative_intensity": null, "raman_active": true, "kinetic_energy": "In 86%"}, {"frequency_cm-1": 28, "symmetry": "Au", "relative_intensity": null, "raman_active": false, "kinetic_energy": "Br 53%, In 29%, Mn 18%"}, {"frequency_cm-1": 29, "symmetry": "B1g", "relative_intensity": null, "raman_active": true, "kinetic_energy": "In 88%"}, {"frequency_cm-1": 31, "symmetry": "B1u (∥ c)", "relative_intensity": 0, "raman_active": false, "kinetic_energy": "Br 66%, Mn 21%"}, {"frequency_cm-1": 35, "symmetry": "B3g", "relative_intensity": null, "raman_active": true, "kinetic_energy": "In 99%"}, {"frequency_cm-1": 36, "symmetry": "B3u (∥ a)", "relative_intensity": 24, "raman_active": false, "kinetic_energy": "In 78%, Br 21%"}, {"frequency_cm-1": 38, "symmetry": "B2u (∥ b)", "relative_intensity": 14, "raman_active": false, "kinetic_energy": "In 66%, Br 24%"}, {"frequency_cm-1": 38, "symmetry": "Au", "relative_intensity": null, "raman_active": false, "kinetic_energy": "In 69%, Br 22%"}, {"frequency_cm-1": 45, "symmetry": "Ag", "relative_intensity": null, "raman_active": true, "kinetic_energy": "In 64%, Br 20%, Mn 16%"}, {"frequency_cm-1": 47, "symmetry": "B2g", "relative_intensity": null, "raman_active": true, "kinetic_energy": "Br 78%, Mn 20%"}, {"frequency_cm-1": 47, "symmetry": "B1u (∥ c)", "relative_intensity": 28, "raman_active": false, "kinetic_energy": "In 62%, Br 33%"}, {"frequency_cm-1": 47, "symmetry": "B3u (∥ a)", "relative_intensity": 13, "raman_active": false, "kinetic_energy": "In 50%, Br 47%"}, {"frequency_cm-1": 48, "symmetry": "Ag", "relative_intensity": null, "raman_active": true, "kinetic_energy": "Br 70%, In 24%"}, {"frequency_cm-1": 49, "symmetry": "B2g", "relative_intensity": null, "raman_active": true, "kinetic_energy": "In 81%, Br 15%"}, {"frequency_cm-1": 51, "symmetry": "B3u (∥ a)", "relative_intensity": 3, "raman_active": false, "kinetic_energy": "Br 60%, Mn 25%"}, {"frequency_cm-1": 58, "symmetry": "B1g", "relative_intensity": null, "raman_active": true, "kinetic_energy": "Br 71%, Mn 23%"}, {"frequency_cm-1": 59, "symmetry": "B1u (∥ c)", "relative_intensity": 21, "raman_active": false, "kinetic_energy": "Br 51%, In 47%"}, {"frequency_cm-1": 61, "symmetry": "B3g", "relative_intensity": null, "raman_active": true, "kinetic_energy": "Br 68%, Mn 32%"}, {"frequency_cm-1": 67, "symmetry": "B2g", "relative_intensity": null, "raman_active": true, "kinetic_energy": "In 71%, Br 22%"}, {"frequency_cm-1": 67, "symmetry": "B3u (∥ a)", "relative_intensity": 39, "raman_active": false, "kinetic_energy": "Br 75%, In 22%"}, {"frequency_cm-1": 71, "symmetry": "Ag", "relative_intensity": null, "raman_active": true, "kinetic_energy": "Br 81%"}, {"frequency_cm-1": 71, "symmetry": "B2u (∥ b)", "relative_intensity": 30, "raman_active": false, "kinetic_energy": "Br 88%"}, {"frequency_cm-1": 71, "symmetry": "B1g", "relative_intensity": null, "raman_active": true, "kinetic_energy": "Br 77%, Mn 17%"}, {"frequency_cm-1": 74, "symmetry": "Au", "relative_intensity": null, "raman_active": false, "kinetic_energy": "Br 97%"}, {"frequency_cm-1": 76, "symmetry": "B3g", "relative_intensity": null, "raman_active": true, "kinetic_energy": "Br 90%"}, {"frequency_cm-1": 82, "symmetry": "B2g", "relative_intensity": null, "raman_active": true, "kinetic_energy": "Br 85%"}, {"frequency_cm-1": 82, "symmetry": "Ag", "relative_intensity": null, "raman_active": true, "kinetic_energy": "Br 89%"}, {"frequency_cm-1": 84, "symmetry": "B1u (∥ c)", "relative_intensity": 1, "raman_active": false, "kinetic_energy": "Br 60%, In 40%"}, {"frequency_cm-1": 86, "symmetry": "B2u (∥ b)", "relative_intensity": 0, "raman_active": false, "kinetic_energy": "Br 98%"}, {"frequency_cm-1": 87, "symmetry": "Au", "relative_intensity": null, "raman_active": false, "kinetic_energy": "Br 97%"}, {"frequency_cm-1": 88, "symmetry": "Ag", "relative_intensity": null, "raman_active": true, "kinetic_energy": "Br 76%"}, {"frequency_cm-1": 89, "symmetry": "B3g", "relative_intensity": null, "raman_active": true, "kinetic_energy": "Br 100%"}, {"frequency_cm-1": 90, "symmetry": "B1g", "relative_intensity": null, "raman_active": true, "kinetic_energy": "Br 99%"}, {"frequency_cm-1": 90, "symmetry": "B2g", "relative_intensity": null, "raman_active": true, "kinetic_energy": "Br 66%, In 25%"}, {"frequency_cm-1": 91, "symmetry": "B3u (∥ a)", "relative_intensity": 6, "raman_active": false, "kinetic_energy": "Br 92%"}, {"frequency_cm-1": 102, "symmetry": "B1u (∥ c)", "relative_intensity": 0, "raman_active": false, "kinetic_energy": "Br 87%"}, {"frequency_cm-1": 102, "symmetry": "B2g", "relative_intensity": null, "raman_active": true, "kinetic_energy": "Br 85%"}, {"frequency_cm-1": 107, "symmetry": "B3u (∥ a)", "relative_intensity": 0, "raman_active": false, "kinetic_energy": "Br 96%"}, {"frequency_cm-1": 118, "symmetry": "Ag", "relative_intensity": null, "raman_active": true, "kinetic_energy": "Br 92%"}, {"frequency_cm-1": 119, "symmetry": "B1u (∥ c)", "relative_intensity": 0, "raman_active": false, "kinetic_energy": "Br 96%"}, {"frequency_cm-1": 126, "symmetry": "B2g", "relative_intensity": null, "raman_active": true, "kinetic_energy": "Br 91%"}, {"frequency_cm-1": 138, "symmetry": "Au", "relative_intensity": null, "raman_active": false, "kinetic_energy": "Mn 69%, Br 31%", "motion": "stretches Mn–Br"}, {"frequency_cm-1": 138, "symmetry": "B2u (∥ b)", "relative_intensity": 100, "raman_active": false, "kinetic_energy": "Mn 69%, Br 31%", "motion": "stretches Mn–Br"}, {"frequency_cm-1": 144, "symmetry": "B1u (∥ c)", "relative_intensity": 2, "raman_active": false, "kinetic_energy": "Br 98%"}, {"frequency_cm-1": 145, "symmetry": "B2g", "relative_intensity": null, "raman_active": true, "kinetic_energy": "Br 97%"}, {"frequency_cm-1": 145, "symmetry": "B3g", "relative_intensity": null, "raman_active": true, "kinetic_energy": "Mn 59%, Br 41%", "motion": "stretches Mn–Br"}, {"frequency_cm-1": 145, "symmetry": "B1g", "relative_intensity": null, "raman_active": true, "kinetic_energy": "Mn 59%, Br 41%", "motion": "stretches Mn–Br"}, {"frequency_cm-1": 146, "symmetry": "Ag", "relative_intensity": null, "raman_active": true, "kinetic_energy": "Br 98%"}, {"frequency_cm-1": 147, "symmetry": "B3u (∥ a)", "relative_intensity": 0, "raman_active": false, "kinetic_energy": "Br 99%"}, {"frequency_cm-1": 165, "symmetry": "B3u (∥ a)", "relative_intensity": 68, "raman_active": false, "kinetic_energy": "Mn 73%, Br 26%", "motion": "stretches Mn–Br"}, {"frequency_cm-1": 171, "symmetry": "B1u (∥ c)", "relative_intensity": 12, "raman_active": false, "kinetic_energy": "Mn 65%, Br 30%", "motion": "stretches Mn–Br"}, {"frequency_cm-1": 175, "symmetry": "Ag", "relative_intensity": null, "raman_active": true, "kinetic_energy": "Mn 62%, Br 36%", "motion": "stretches Mn–Br"}, {"frequency_cm-1": 176, "symmetry": "B2g", "relative_intensity": null, "raman_active": true, "kinetic_energy": "Mn 63%, Br 34%", "motion": "stretches Mn–Br"}, {"frequency_cm-1": 188, "symmetry": "B1u (∥ c)", "relative_intensity": 63, "raman_active": false, "kinetic_energy": "Mn 80%, Br 20%", "motion": "stretches Mn–Br"}, {"frequency_cm-1": 195, "symmetry": "Ag", "relative_intensity": null, "raman_active": true, "kinetic_energy": "Mn 75%, Br 24%", "motion": "stretches Mn–Br"}, {"frequency_cm-1": 204, "symmetry": "B2g", "relative_intensity": null, "raman_active": true, "kinetic_energy": "Mn 73%, Br 27%", "motion": "stretches Mn–Br"}, {"frequency_cm-1": 212, "symmetry": "B3u (∥ a)", "relative_intensity": 0, "raman_active": false, "kinetic_energy": "Mn 73%, Br 26%", "motion": "stretches Mn–Br"}]}, "structure": {"cell": {"a": 9.398, "b": 3.961, "c": 15.195}, "sites": [["Mn", "4c", 0.1626, 0.25, 0.0559], ["In", "4c", 0.4611, 0.25, 0.8245], ["Br", "4c", 0.0241, 0.25, 0.8967], ["Br", "4c", 0.1706, 0.25, 0.4965], ["Br", "4c", 0.2792, 0.25, 0.2118]], "relaxed_in": "r²SCAN+U+rVV10 (U = 1.7 eV on Mn)", "starting_structure": "a calculated one from the Materials Project"}, "ground_state": {"method": "r²SCAN+U+rVV10", "program": "dft", "energy_above_hull_meV_per_atom": 0, "magnetic_order": "antiferromagnetic"}, "notes_on_the_results": {"notes": ["Those differ slightly, which adds to the error of any difference between the runs, and can by itself fail a check.", "HSE06 gave no electronic permittivity. The response to a field didn't converge with the k-points of our usual mesh, and no finer one was run. So PBEsol stood in for HSE06, with a U of 3.9 eV on Mn. In our tests PBEsol+U's value was 8 to 34% above HSE06's in seven magnets, and 81% in one with a narrow gap, so it doesn't compare well with another crystal's in HSE06.", "The Born charges, as means over directions and each element's atoms, are 2.45 for Mn, 2.28 for In and −1.58 for Br. A line's dipole needn't follow from the mean Born charges, since their principal values run from −2.32 to −1.17 for Br."]}, "run_times": {"this_property": ["r²SCAN+U+rVV10 finite-difference Γ-point phonons with their ground state (20 atoms, 36 k-points, spin-polarised): 12 min on 16 vCPUs (Intel Xeon).", "r²SCAN+U+rVV10 single point with Berry-phase polarisation, 21 runs (20 atoms, 48 k-points, spin-polarised): 17 to 29 s each on 16 vCPUs, summing to 7.6 min.", "HSE06 single point (20 atoms, 8 k-points, spin-polarised): 58 s on 16 vCPUs (Intel Xeon).", "HSE06 DFPT permittivity and Born charges with their ground state (20 atoms, 8 k-points, spin-polarised): 22 min on 32 vCPUs (Intel Xeon).", "PBEsol+U single point (20 atoms, 20 k-points, spin-polarised): 16 s on 4 vCPUs (Intel Xeon Gold 6455B).", "PBEsol+U single point (20 atoms, 72 k-points, spin-polarised): 14 s on 16 vCPUs (AMD EPYC).", "PBEsol+U single point with band energies, 5 runs (20 atoms, 72 k-points, spin-polarised): from 11 s (bands at 9 k-points) to 45 s (bands at 48 k-points) on 16 vCPUs, summing to 1.9 min.", "PBEsol+U DFPT permittivity and Born charges with their ground state (20 atoms, 8 k-points, spin-polarised): 88 s on 16 vCPUs (AMD EPYC).", "PBEsol+U DFPT permittivity and Born charges with their ground state (20 atoms, 36 k-points, further k-points of its own for the field's response, spin-polarised): 3.3 min on 16 vCPUs (Intel Xeon).", "Together these used 19 vCPU-hours."]}}